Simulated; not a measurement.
{"series": "Permittivity and gap: rutile TiO₂ with 1 Al for Ti in 8 formula units, made neutral, in the lowest arrangement found, as a (110) film at 0% biaxial strain", "what_changes": "what makes it neutral", "about": "These values are gathered from the members' own records, and the series may have further members that aren't given here. A pair of members is compared in the methods that have both. The methods disagree on it if two put it in opposite orders, each by more than any stated margin, and it's otherwise too close to tell if one is within that margin. Signs are counted likewise. A percentage is null where the mean size is within the margin. Agreement between methods doesn't show that they're right.", "quantities": [{"quantity": "1000 over the static permittivity normal to the film", "methods_and_checks": ["DFT in VASP at 0 K, in small ordered cells, from structures that the learned potential PET-MAD proposed. Each functional has its own relaxations. A ferroelectric cell's permittivity is that of one frozen domain. So a dopant or strain that makes it more polar can lower it here, and yet raise it at room temperature, by bringing the Curie point nearer. No such permittivity has a check against measurements. Of the checks against measurements that bear on such cells, r²SCAN+rVV10 passed 1 and missed 4, as the members' records say. It missed the check of changes with doping and alloying. A doped cell is one arrangement in one shape of cell, either of which can decide the sign of a change. Undoped rutile TiO₂ is much too soft here. Its permittivity in r²SCAN+rVV10 is about 270 along a and 440 along c, against a measured 90 and 167 at room temperature, and 115 and 251 at 4 K (Samara and Peercy). So it probably turns polar too readily with strain or dopants. In PBEsol even the stress-free crystal distorts, by its vibration at (½, ½, ¼), which the real one doesn't."], "members": [{"member": "1 F for O", "note": "By formal charges, its ions' shifts give a polarisation in µC/cm² of 9.2 in r²SCAN+rVV10, 10.3 in PBEsol and 9 in the LDA. Its own record lists a doubt.", "r²SCAN+rVV10": 12.0, "PBEsol": 11.5, "LDA": 9.8}, {"member": "1 Ta for Ti", "note": "As the cell repeats, its added Al and Ta atoms form endless rows of sites under 4.7 Å apart. By formal charges, its ions' shifts give a polarisation in µC/cm² of 6.6 in r²SCAN+rVV10, 7.4 in PBEsol and 6.7 in the LDA. Its own record lists a doubt.", "r²SCAN+rVV10": 7.0, "PBEsol": 7.0, "LDA": 7.0}, {"member": "1 interstitial H", "note": "By formal charges, its ions' shifts give a polarisation in µC/cm² of 10.6 in r²SCAN+rVV10, 11.9 in PBEsol and 8.9 in the LDA. Its own record lists a doubt.", "r²SCAN+rVV10": 11.0, "PBEsol": 10.4, "LDA": 6.5}], "agreement": {"margin": 0.3, "all methods": {"on_each_member's_sign": {"agree": 3, "disagree": 0}, "on_each_pair's_order": {"agree": 2, "disagree": 1}}, "PBEsol against r²SCAN+rVV10": {"on_each_member's_sign": {"agree": 3, "disagree": 0}, "on_each_pair's_order": {"agree": 3, "disagree": 0}, "mean_difference": -0.367, "mean_absolute_difference_as_percent_of_the_mean_size": 3.7, "mean_absolute_difference_in_changes_between_members_as_percent_of_their_mean_size": 12.0}, "LDA against r²SCAN+rVV10": {"on_each_member's_sign": {"agree": 3, "disagree": 0}, "on_each_pair's_order": {"agree": 2, "disagree": 1}, "mean_difference": -2.23, "mean_absolute_difference_as_percent_of_the_mean_size": 22.3, "mean_absolute_difference_in_changes_between_members_as_percent_of_their_mean_size": 90.0}}}, {"quantity": "1000 over the mean static permittivity", "methods_and_checks": ["DFT in VASP at 0 K, in small ordered cells, from structures that the learned potential PET-MAD proposed. Each functional has its own relaxations. A ferroelectric cell's permittivity is that of one frozen domain. So a dopant or strain that makes it more polar can lower it here, and yet raise it at room temperature, by bringing the Curie point nearer. No such permittivity has a check against measurements. Of the checks against measurements that bear on such cells, r²SCAN+rVV10 passed 1 and missed 4, as the members' records say. It missed the check of changes with doping and alloying. A doped cell is one arrangement in one shape of cell, either of which can decide the sign of a change. Undoped rutile TiO₂ is much too soft here. Its permittivity in r²SCAN+rVV10 is about 270 along a and 440 along c, against a measured 90 and 167 at room temperature, and 115 and 251 at 4 K (Samara and Peercy). So it probably turns polar too readily with strain or dopants. In PBEsol even the stress-free crystal distorts, by its vibration at (½, ½, ¼), which the real one doesn't."], "members": [{"member": "1 F for O", "note": "By formal charges, its ions' shifts give a polarisation in µC/cm² of 9.2 in r²SCAN+rVV10, 10.3 in PBEsol and 9 in the LDA. Its own record lists a doubt.", "r²SCAN+rVV10": 11.1, "PBEsol": 8.9, "LDA": 10.5}, {"member": "1 Ta for Ti", "note": "As the cell repeats, its added Al and Ta atoms form endless rows of sites under 4.7 Å apart. By formal charges, its ions' shifts give a polarisation in µC/cm² of 6.6 in r²SCAN+rVV10, 7.4 in PBEsol and 6.7 in the LDA. Its own record lists a doubt.", "r²SCAN+rVV10": 9.4, "PBEsol": 8.4, "LDA": 9.5}, {"member": "1 interstitial H", "note": "By formal charges, its ions' shifts give a polarisation in µC/cm² of 10.6 in r²SCAN+rVV10, 11.9 in PBEsol and 8.9 in the LDA. Its own record lists a doubt.", "r²SCAN+rVV10": 10.3, "PBEsol": 8.3, "LDA": 8.4}], "agreement": {"margin": 0.3, "all methods": {"on_each_member's_sign": {"agree": 3, "disagree": 0}, "on_each_pair's_order": {"agree": 2, "disagree": 1}}, "PBEsol against r²SCAN+rVV10": {"on_each_member's_sign": {"agree": 3, "disagree": 0}, "on_each_pair's_order": {"agree": 2, "disagree": 0, "too_close_to_tell": 1}, "mean_difference": -1.73, "mean_absolute_difference_as_percent_of_the_mean_size": 16.9, "mean_absolute_difference_in_changes_between_members_as_percent_of_their_mean_size": 70.6}, "LDA against r²SCAN+rVV10": {"on_each_member's_sign": {"agree": 3, "disagree": 0}, "on_each_pair's_order": {"agree": 2, "disagree": 1}, "mean_difference": -0.8, "mean_absolute_difference_as_percent_of_the_mean_size": 8.4, "mean_absolute_difference_in_changes_between_members_as_percent_of_their_mean_size": 117.6}}}, {"quantity": "the permittivity between fields of ±1 MV/cm normal to the film", "methods_and_checks": ["DFT in VASP at 0 K, in small ordered cells, from structures that the learned potential PET-MAD proposed. Each functional has its own relaxations. Of the checks against measurements that bear on such cells, r²SCAN+rVV10 passed none and missed 1, as the members' records say. A doped cell is one arrangement in one shape of cell, either of which can decide the sign of a change."], "members": [{"member": "1 F for O", "note": "Its own record lists a doubt.", "r²SCAN+rVV10": 130.0, "PBEsol": 148.0, "LDA": 112.0}, {"member": "1 Ta for Ti", "note": "As the cell repeats, its added Al and Ta atoms form endless rows of sites under 4.7 Å apart. The field switches it in r²SCAN+rVV10 and the LDA. Its own record lists a doubt.", "r²SCAN+rVV10": 203.0, "PBEsol": 159.0, "LDA": 187.0}, {"member": "1 interstitial H", "note": "The field switches it in r²SCAN+rVV10 and PBEsol. Its own record lists a doubt.", "r²SCAN+rVV10": 137.0, "PBEsol": 151.0, "LDA": 117.0}], "agreement": {"margin": 4.8, "all methods": {"on_each_member's_sign": {"agree": 3, "disagree": 0}, "on_each_pair's_order": {"agree": 2, "disagree": 0, "too_close_to_tell": 1}}, "PBEsol against r²SCAN+rVV10": {"on_each_member's_sign": {"agree": 3, "disagree": 0}, "on_each_pair's_order": {"agree": 2, "disagree": 0, "too_close_to_tell": 1}, "mean_difference": -4.0, "mean_absolute_difference_as_percent_of_the_mean_size": 16.2, "mean_absolute_difference_in_changes_between_members_as_percent_of_their_mean_size": 84.9}, "LDA against r²SCAN+rVV10": {"on_each_member's_sign": {"agree": 3, "disagree": 0}, "on_each_pair's_order": {"agree": 3, "disagree": 0}, "mean_difference": -18.0, "mean_absolute_difference_as_percent_of_the_mean_size": 11.5, "mean_absolute_difference_in_changes_between_members_as_percent_of_their_mean_size": 5.5}}}, {"quantity": "the gap, in eV", "methods_and_checks": ["DFT in VASP at 0 K, in small ordered cells, from structures that the learned potential PET-MAD proposed. Each functional has its own relaxations, but for the hybrids and any G₀W₀, which are on the r²SCAN+rVV10 structures. Of the checks against measurements that bear on such cells, HSE06 passed 1 and missed none, as the members' records say. A doped cell is one arrangement in one shape of cell, either of which can decide the sign of a change."], "members": [{"member": "1 F for O", "note": "Its own record lists a doubt.", "r²SCAN+rVV10": 2.43, "PBEsol": 2.07, "LDA": 2.04, "HSE06": 3.65, "dielectric-dependent hybrid": 3.45}, {"member": "1 Ta for Ti", "note": "As the cell repeats, its added Al and Ta atoms form endless rows of sites under 4.7 Å apart. Its own record lists a doubt.", "r²SCAN+rVV10": 2.35, "PBEsol": 1.99, "LDA": 1.94, "HSE06": 3.56, "dielectric-dependent hybrid": 3.33}, {"member": "1 interstitial H", "note": "Its own record lists a doubt.", "r²SCAN+rVV10": 2.51, "PBEsol": 2.15, "LDA": 2.15, "HSE06": 3.72, "dielectric-dependent hybrid": 3.49}], "agreement": {"margin": 0.02, "all methods": {"on_each_member's_sign": {"agree": 3, "disagree": 0}, "on_each_pair's_order": {"agree": 3, "disagree": 0}}, "PBEsol against r²SCAN+rVV10": {"on_each_member's_sign": {"agree": 3, "disagree": 0}, "on_each_pair's_order": {"agree": 3, "disagree": 0}, "mean_difference": -0.36, "mean_absolute_difference_as_percent_of_the_mean_size": 14.8, "mean_absolute_difference_in_changes_between_members_as_percent_of_their_mean_size": 0.0}, "LDA against r²SCAN+rVV10": {"on_each_member's_sign": {"agree": 3, "disagree": 0}, "on_each_pair's_order": {"agree": 3, "disagree": 0}, "mean_difference": -0.387, "mean_absolute_difference_as_percent_of_the_mean_size": 15.9, "mean_absolute_difference_in_changes_between_members_as_percent_of_their_mean_size": 31.3}, "HSE06 against r²SCAN+rVV10": {"on_each_member's_sign": {"agree": 3, "disagree": 0}, "on_each_pair's_order": {"agree": 3, "disagree": 0}, "mean_difference": 1.21, "mean_absolute_difference_as_percent_of_the_mean_size": 49.9, "mean_absolute_difference_in_changes_between_members_as_percent_of_their_mean_size": 6.2}, "dielectric-dependent hybrid against r²SCAN+rVV10": {"on_each_member's_sign": {"agree": 3, "disagree": 0}, "on_each_pair's_order": {"agree": 3, "disagree": 0}, "mean_difference": 0.993, "mean_absolute_difference_as_percent_of_the_mean_size": 40.9, "mean_absolute_difference_in_changes_between_members_as_percent_of_their_mean_size": 25.0}}}]}